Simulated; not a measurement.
{"film": "amorphous In–Zn oxide (In:Zn = 2:1)", "defect": "one H in an oxygen vacancy", "method": "Plane-wave PAW DFT in VASP 6.6.1, with the potentials In_d, Ga_d_GW, Zn, O and H, at 450 eV, in a periodic amorphous cell of about 72 metal atoms, made self-consistent at the one k-point (¼, ¼, ¼). Each run begins with a rough one in PBEsol, which in a charged cell gives a BRMIX warning, as it starts from neutral atoms. Every run is a single point at a structure that r²SCAN relaxed in our DFT code, in a cell that a learned potential had quenched. A defect's structure is a minimum from a search about one site. It needn't be the lowest there, nor its charge the stable one. The cell has one defect for about 100 O, and a uniform background cancels any charge. Its O are matched to the perfect film's by the least movement, which also names any vacant site, and a distance from the defect is from the nearest of that site and its H. r²SCAN and LAK are meta-GGAs, and HSE06 is a screened hybrid. A quadrupole coupling, as NMR sees it, is C_Q = eQV_zz/h, where V_zz is the largest principal value in size of the electric field gradient at the nucleus, with the atoms at rest and no spin. η is that tensor's asymmetry, from 0 to 1, and near 1 the sign of C_Q means little. Q is 2.85783 for ²H, −25.58 for ¹⁷O, 772 for ¹¹⁵In, 107 for ⁷¹Ga and 122 for ⁶⁷Zn, in mb (Pyykkö, Mol. Phys. 116, 1328, 2018), the last good to 8%. The cores are frozen, so their polarisation is left out. The atoms described are any H, any hydroxyl's O, the nearest metal to any H on metal and, where electrons are trapped, the nearby metal or pair of metals whose spheres gain most s electrons in r²SCAN. Beside an H, those must also match the metals that hold the electrons in our DFT code. If that leaves no O or no metal, the most changed one is added, which is that within 4 Å whose 1s level the defect moves most, up or down. In, Ga and Zn count as bonded to O within 2.65, 2.35 and 2.5 Å, and to H within 2.45, 2.2 and 2.25, and H to O within 1.3.", "film's_making": "The film is modelled by 8 cubic, periodic and stoichiometric cells of 168 atoms, with no surface and no hydrogen of their own. A learned potential cooled each from a melt, at 30 K/ps from 1,900 to 700 K, at no pressure. Most compositions were cooled more slowly, but those like this one then tend to crystallise. r²SCAN relaxed the cells to zero pressure, though a cube keeps a shear stress of about 1 GPa, and aged them: it put a vacancy (neutral, and +2) or a proton at each O, or a hydride beside each metal atom, relaxed, undid that and relaxed again, and kept any form that was over 0.04 eV lower with no O–O or metal–metal bond. A wider search can still find lower ones. A sputtered or ALD film isn't made so, and its structure may differ.", "known_errors": "Against PySCF's r²SCAN with all electrons in 11 small molecules, the gradients at In, Ga and Zn were on average 10 to 12% too small with the usual potentials, and 2 to 4% with semicore ones, which free the next s and p shells. With either they were about 4% too small at O, and 3% too large at H. In four cells of amorphous InGaZnO₄, semicore potentials raised In's by 10%, Ga's by 9% and Zn's by 4%. No value here is corrected for that. In five defects' cells with the usual potentials, a cutoff of 600 eV or four k-points moved an element's in r²SCAN by under 1% on average. No larger cell was tried, and no second code has repeated a film.", "lab_check": "Against seven measured couplings of Zn, Ga and O in crystalline oxides and hydroxides, r²SCAN's median miss was 20%, which misses our bar of 15%, LAK's 20% and HSE06's 18%. r²SCAN's were 20 to 26% too small at three Ga, 43% at the one Zn, and up to 17% too large at three O. With semicore potentials, which we tried afterwards, its median miss was 18%. We found none at In or H, or in a film.", "series": "Quadrupole couplings: single H atoms in oxygen vacancies in amorphous In–Zn oxide (In:Zn = 2:1)", "cell": {"name": "cell 6, site 158", "atoms_with_no_defect": "In48 Zn24 O96", "side_Å": 13.01, "film's_density_g/cm³": 6.48}, "charge": "+1", "hydrogen_is": "H on metal", "metals_about_the_vacant_site_in_the_perfect_film": "In3", "atoms_within_4_Å_of_the_defect_or_described_below,_by_their_numbers_in_this_cell,_xyz_in_Å": "the vacant site: -0.36 -0.63 0.04; H 167: 0.00 0.00 0.00; In 11: 1.62 -0.23 -0.93; In 3: 0.30 -0.14 1.92; O 139: -1.66 -1.40 1.46; In 1: -2.46 -1.87 -0.47; O 137: 2.37 -0.54 1.09; O 150: -1.24 1.45 1.86; O 131: -0.93 -2.95 -1.49; O 94: 0.70 -0.01 -2.83; Zn 55: -0.72 -1.37 -2.94; O 134: -2.47 -0.63 -2.22; Zn 51: 0.78 -3.43 -0.62; Zn 54: -1.92 2.50 0.28; O 111: 2.45 1.66 -1.15; O 147: 2.20 -2.17 -1.36; O 143: 0.51 -3.60 1.26; In 15: -3.02 0.23 1.99; O 78: -1.03 2.96 -1.41; O 152: 1.02 -1.47 3.34; In 22: 0.99 2.78 -2.34; O 81: 1.02 1.29 3.53; In 14: 2.45 -2.56 2.02; O 115: -3.71 1.52 0.39; In 45: -1.62 -3.89 1.97", "nuclei": [{"nucleus": "²H of atom 167", "is": "an H on metal", "neighbours_(and_how_many_O_each_metal_has)": "In at 1.88 Å (4 O), In at 1.95 Å (5 O); nearest O at 2.62 and 2.66 Å", "C_Q_MHz": {"r²SCAN": 0.039, "LAK": 0.041, "HSE06": 0.04}, "η": {"r²SCAN": 0.77, "LAK": 0.76, "HSE06": 0.77}}, {"nucleus": "¹⁷O of atom 115", "is": "the most changed O within 4 Å", "neighbours_(and_how_many_O_each_metal_has)": "Zn at 2.04 Å (4 O), In at 2.15 Å (6 O), In at 2.17 Å (5 O), In at 2.42 Å (6 O)", "from_the_defect_Å": 3.99, "in_the_perfect_film": "Zn at 2.00 Å (4 O), In at 2.19 Å (6 O), In at 2.27 Å (6 O), In at 2.28 Å (6 O)", "moved_from_there_Å": 0.28, "in_the_perfect_film_in_r²SCAN": {"C_Q_MHz": 2.32, "η": 0.71}, "C_Q_MHz": {"r²SCAN": 1.55, "LAK": 1.41, "HSE06": 1.63}, "η": {"r²SCAN": 0.76, "LAK": 0.69, "HSE06": 0.89}}, {"nucleus": "¹¹⁵In of atom 11", "is": "the nearest metal to an H on metal", "neighbours": "O at 2.07, 2.07, 2.12 and 2.17 Å; H at 1.88 Å; nearest metal In at 3.14 Å", "from_the_defect_Å": 1.88, "in_the_perfect_film": "O at 2.09, 2.10, 2.10, 2.14 and 2.15 Å; nearest metal Zn at 3.25 Å", "moved_from_there_Å": 0.15, "in_the_perfect_film_in_r²SCAN": {"C_Q_MHz": 133, "η": 0.49}, "C_Q_MHz": {"r²SCAN": 166, "LAK": 163, "HSE06": 179}, "η": {"r²SCAN": 0.17, "LAK": 0.18, "HSE06": 0.16}}], "other_atoms_within_4_Å": {"columns": "the atom (and its neighbours), its distance from the defect in Å, C_Q in MHz in the perfect film in r²SCAN, the same here in r²SCAN, LAK and HSE06, and η here in r²SCAN", "rows": ["In 3 (5 O and 1 H, was 6 O) 1.95 -308 -251 -248 -265 0.50", "O 139 (In4, was In3Zn) 2.08 -2.86 3.33 3.18 3.51 0.38", "In 1 (5 O) 2.50 -219 205 202 217 0.20", "O 137 (In4) 2.66 2.45 1.27 1.22 1.40 0.63", "O 150 (In3Zn) 2.66 2.19 1.23 1.13 1.30 0.84", "O 131 (In2Zn2) 2.84 -2.40 2.90 2.74 3.07 0.65", "O 94 (In2Zn) 2.91 2.89 3.13 2.86 3.31 0.62", "Zn 55 (4 O) 3.09 27.6 26.0 26.6 26.3 0.32", "O 134 (In3Zn) 3.10 4.97 5.01 4.58 5.33 0.21", "Zn 51 (4 O) 3.10 -17.1 -18.9 -19.1 -19.6 0.95", "Zn 54 (4 O) 3.16 -15.8 -16.2 -16.5 -17.0 0.45", "O 111 (In4) 3.18 3.17 3.42 3.15 3.67 0.15", "O 147 (In2Zn2) 3.30 -2.26 -2.33 -2.14 -2.58 0.46", "O 143 (In3Zn) 3.33 2.90 3.15 2.93 3.33 0.74", "In 15 (5 O, was 6 O) 3.41 176 241 238 254 0.53", "O 78 (In2Zn2) 3.44 1.88 1.83 -1.72 1.98 0.98", "O 152 (In3Zn) 3.68 3.59 3.82 3.52 4.08 0.70", "In 22 (6 O) 3.76 219 203 201 212 0.20", "O 81 (In4) 3.90 2.75 1.99 1.82 2.14 0.93", "In 14 (6 O) 3.95 -169 -162 -161 -170 0.95", "In 45 (6 O) 3.99 -174 -241 -239 -253 0.22"]}, "run_times": ["r²SCAN ground state, with core levels and field gradients, in VASP, 2 runs (168 atoms): 589 to 650 s each on 16 vCPUs (AMD EPYC, Intel Xeon).", "LAK ground state, with core levels and field gradients, in VASP (168 atoms): 803 s on 16 vCPUs (Intel Xeon).", "HSE06 ground state, with core levels and field gradients, in VASP (168 atoms): 1,827 s on 16 vCPUs (Intel Xeon)."]}